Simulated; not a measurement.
{"formula": "La2Te4O11", "space_group": "C2/c", "property": "Seebeck coefficient against doping and temperature", "of": {"carriers": "holes"}, "method": {"name": "Boltzmann equation at a constant relaxation time, on HSE06's bands with spin–orbit coupling, as our own script fitted them to its levels and r²SCAN's", "program": "The DFT code and BoltzTraP2 26.3.1", "known_error": "In our only tests with gaps over 1 eV in r²SCAN, on three oxides and TiCoSb, whose gaps reach 2.2 eV, it fell short of all 14 measured coefficients, typically by a third. Our checks add no k-points between the lines that a note describes, so a value can occasionally be off by several times what they show, above all where many bands cross near an edge, as in a supercell."}, "notes": ["Each mass is that of one parabolic band with as many holes and the same conductivity or Seebeck coefficient.", "The values without an axis are for grains of all orientations side by side. In so low a symmetry the axes are the conductivity's principal ones, which are found anew at each doping and temperature.", "While one sign of carrier conducts, the coefficient depends on how the relaxation time changes with energy, and not on its length. The second set of values has scattering in proportion to the density of states, which in doped crystals missed measurements by more, nearly always falling short, and sometimes had the wrong sign.", "The highest power factor is sought among the dopings of 10¹⁷ to 10²¹ per cm³ that give the coefficient the carriers' own sign, and leave the Fermi level within 0.5 eV of the gap.", "Doping only moves the Fermi level in the static crystal's bands, which is crude at 10²¹ per cm³. Phonon drag and polarons are left out, and whether the crystal can be so doped or so heated isn't calculated.", "The remaining notes are on the crystal's structure and ground state.", "The gap in r²SCAN is typically 20 to 30% too narrow, by our tests."], "values": {"net_doping_per_cm3": [1e+18, 1e+19, 1e+20, 1e+21], "seebeck_coefficient_microvolt_per_K": {"300 K": [581, 383, 194, 47], "600 K": [677, 479, 284, 113], "900 K": [735, 537, 340, 156]}, "seebeck_coefficient_with_scattering_by_density_of_states_microvolt_per_K": {"300 K": [527, 329, 139, -27], "600 K": [615, 417, 220, 46], "900 K": [677, 478, 282, 103]}, "seebeck_coefficient_by_axis_microvolt_per_K": {"best conducting": {"300 K": [579, 382, 191, null], "600 K": [674, 476, 281, 112], "900 K": [733, 534, 338, 155]}, "second": {"300 K": [581, 384, 195, 64], "600 K": [680, 481, 286, 110], "900 K": [730, 532, 335, 146]}, "third": {"300 K": [589, 391, 201, 51], "600 K": [684, 486, 290, 119], "900 K": [753, 554, 358, 181]}}, "conductivity_over_relaxation_time_1e18_per_ohm_m_s": {"300 K": [0.015, 0.15, 1.4, 7.7], "600 K": [0.0089, 0.089, 0.85, 5.7], "900 K": [0.006, 0.06, 0.58, 4.6]}, "conductivity_over_relaxation_time_by_axis_1e18_per_ohm_m_s": {"best conducting": {"300 K": [0.028, 0.28, 2.6, null], "600 K": [0.017, 0.16, 1.6, 10], "900 K": [0.011, 0.11, 1.1, 8.3]}, "second": {"300 K": [0.011, 0.11, 1.0, 6.1], "600 K": [0.0067, 0.066, 0.64, 4.4], "900 K": [0.0044, 0.044, 0.43, 3.4]}, "third": {"300 K": [0.0057, 0.057, 0.55, 3.3], "600 K": [0.0036, 0.036, 0.35, 2.4], "900 K": [0.0026, 0.026, 0.25, 2.0]}}, "fermi_level_below_the_valence_band_top_eV": {"300 K": [-0.11, -0.05, 0.02, 0.12], "600 K": [-0.3, -0.18, -0.06, 0.09], "900 K": [-0.51, -0.33, -0.15, 0.05]}, "conductivity_mass_in_electron_masses": {"300 K": [1.9, 1.9, 2.0, 3.7], "600 K": [3.2, 3.2, 3.3, 4.9], "900 K": [4.7, 4.7, 4.9, 6.2]}, "seebeck_mass_in_electron_masses": {"300 K": [2.0, 2.0, 2.0, 1.6], "600 K": [2.1, 2.1, 2.1, 2.1], "900 K": [2.2, 2.2, 2.2, 2.2]}, "highest_power_factor_over_relaxation_time_1e10_W_per_m_K2_s": {"300 K": 5.4, "600 K": 8.9, "900 K": 11}, "doping_at_that_power_factor_per_cm3": {"300 K": 2e+20, "600 K": 4e+20, "900 K": 7e+20}, "seebeck_coefficient_at_that_power_factor_microvolt_per_K": {"300 K": 162, "600 K": 180, "900 K": 182}, "gap_of_these_bands_eV": 4.67}, "structure": {"cell": {"a": 12.864, "b": 5.318, "c": 16.556, "beta": 105.32}, "sites": [["La", "8f", 0.1184, 0.2453, 0.038], ["Te", "8f", 0.1177, 0.2278, 0.7019], ["Te", "8f", 0.1324, 0.2203, 0.3723], ["O", "4e", 0, 0.651, 0.25], ["O", "8f", 0.0261, 0.0968, 0.6026], ["O", "8f", 0.075, 0.3754, 0.4527], ["O", "8f", 0.1443, 0.4508, 0.1717], ["O", "8f", 0.2066, 0.0389, 0.9411], ["O", "8f", 0.2513, 0.4281, 0.3722]], "relaxed_in": "r²SCAN", "starting_structure": "a measured one from the Crystallography Open Database"}, "ground_state": {"method": "r²SCAN", "program": "dft", "energy_above_hull_meV_per_atom": 0, "magnetic_order": "none"}, "notes_on_the_results": {"notes": ["The bands are r²SCAN's, corrected by a fit to HSE06's own levels at 36 k-points. Near the edges the fit misses a point that is left out of it by about 3 meV, on average.", "The bands have a gap of 4.67 eV, against a gap of 3.84 eV in r²SCAN with spin–orbit coupling. HSE06 places f bands only roughly, so these results would be unreliable if the narrow f bands of La lay near a band edge, which this calculation doesn't tell.", "The sums count the calculated bands' states within 1.2 eV of the band edges, with BoltzTraP2's limit on the Fermi function's argument (fd._FD_XMAX) set to 60. For the second set, our script finds the mean squared velocity at each energy in bins of 0.005 meV, on up to eight randomly shifted k-meshes.", "BoltzTraP2 interpolated the bands from 734 k-points that symmetry leaves distinct, and misses further points near the edges by about 1 meV. The crystal's lattice planes lie up to 16.0 Å apart, so each k-point near a band edge was put on a line of 16 across the zone, at right angles to those planes. As a check, the sums were repeated with lines of half as many, and with a Fourier series that is smoother from one line to the next, each time with other random shifts. That changes the given tables of Seebeck coefficients and conductivities by 5% or less, with a coefficient's size taken as at least 86 μV/K and at most 500. Any that it changes by over 5%, or doesn't give, is null, as is an axis's coefficient wherever its conductivity is. So is any mass or power factor that rests on one, or itself changes by over 10%, or whose best doping isn't settled."]}, "run_times": {"this_property": ["r²SCAN+SOC single point with band energies, 8 runs (34 atoms, 25 k-points): from 32 s (bands at 6 k-points) to 91 s (bands at 28 k-points) on 16 vCPUs (Intel Xeon), summing to 8.0 min.", "Gaussian-process model of a hybrid's correction to the bands, 3 runs: 2 s each on 4 vCPUs, summing to 6 s.", "HSE06+SOC single point with band energies, 5 runs (34 atoms, 12 k-points, bands at 6 k-points, light settings): 8.6 to 21 min each on 8 vCPUs (Intel Xeon), summing to 65 min.", "r²SCAN+SOC single point with band energies, 14 runs (34 atoms, 25 k-points): from 73 s to 13 min (both of those: bands at 43 k-points) on 16 vCPUs (Intel Xeon), summing to 55 min.", "BoltzTraP2, band interpolation and Boltzmann transport, 3 runs (34 atoms, 22 bands): from 21 s (374 irreducible k-points) to 36 s (734 irreducible k-points) on 4 vCPUs, summing to 89 s.", "Together these used 26 vCPU-hours."]}}